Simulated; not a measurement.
{"formula": "Ca3Pd2Au2Ge4", "space_group": "Immm", "property": "electric field gradients and quadrupole couplings", "method": {"name": "r²SCAN", "program": "our DFT code", "known_error": "These runs use's own PAW data, which differ from the ground state's."}, "notes": ["The gradients are for atoms at rest. Vzz is the tensor's principal value of largest size. A coupling is the size of eQVzz/h, for the isotope's tabulated quadrupole moment Q (Stone, IAEA, INDC(NDS)-0833, 2021). A site's number counts its element's sites in the structure's order.", "Spin–orbit coupling is left out, which can move the gradients at and beside Au. In our tests it moved some heavy elements' by next to nothing, and Bi's in Bi₂Se₃ by over half."], "caution": "Some of these results are doubtful; see the notes after them.", "values": {"sites": {"Ca1": {"Vzz_1e21_V_per_m2": 0.72, "asymmetry": 0.1, "isotope": "43Ca", "quadrupole_coupling_size_MHz": 0.713, "highest_NQR_line_MHz": 0.153}, "Ca2": {"Vzz_1e21_V_per_m2": 0.2, "asymmetry": 0.83, "isotope": "43Ca", "quadrupole_coupling_size_MHz": 0.197, "highest_NQR_line_MHz": 0.039}, "Pd": {"Vzz_1e21_V_per_m2": 4.03, "asymmetry": 0.01, "isotope": "105Pd", "quadrupole_coupling_size_MHz": 64.3, "highest_NQR_line_MHz": 19.3}, "Au": {"Vzz_1e21_V_per_m2": 34.9, "asymmetry": 0.3, "Vzz_axis": "along a", "isotope": "197Au", "quadrupole_coupling_size_MHz": 461, "highest_NQR_line_MHz": 234}, "Ge1": {"Vzz_1e21_V_per_m2": -2.71, "asymmetry": 0.95, "isotope": "73Ge", "quadrupole_coupling_size_MHz": 12.9, "highest_NQR_line_MHz": 1.98}, "Ge2": {"Vzz_1e21_V_per_m2": -0.58, "asymmetry": 0.68, "isotope": "73Ge", "quadrupole_coupling_size_MHz": 2.73, "highest_NQR_line_MHz": 0.438}}}, "structure": {"cell": {"a": 4.256, "b": 4.38, "c": 24.786}, "sites": [["Ca", "2a", 0, 0, 0], ["Ca", "4j", 0.5, 0, 0.3517], ["Pd", "4i", 0, 0, 0.2507], ["Au", "4j", 0.5, 0, 0.0977], ["Ge", "4i", 0, 0, 0.4512], ["Ge", "4j", 0.5, 0, 0.1991]], "relaxed_in": "r²SCAN", "starting_structure": "a calculated one from the Open Quantum Materials Database"}, "ground_state": {"method": "r²SCAN", "program": "our DFT code", "energy_above_hull_meV_per_atom": 31, "magnetic_order": "none"}, "notes_on_the_results": {"notes": ["By Löwdin's projections in our DFT code, Au's d orbitals hold 9.60 electrons, and dxy + dx²−y² − (dxz + dyz)/2 − dz² is −0.08, with z along the axis of Vzz. These counts move charge from anions to cations, so they compare only between sites with like neighbours, and to about 0.03 electron. A positive imbalance makes Vzz more positive, but uneven p orbitals, which aren't counted, often outweigh it.", "The gradient at Pd is what is left of large parts that cancel. In our repeats of gradients over 0.3 × 10²¹ V/m² that passed our other checks, our DFT code's and VASP's sizes differed by over a quarter at 3 of 36 sites of Pd.", "The gradient at Au is less sure than the known error says. Those of linear gold(I) were 11 to 38% too small, and those of square-planar gold(III) up to 1.9 mm/s off, most of all where the measured one is near zero.", "At Ca1, Ca2, Pd, Ge1 and Ge2, a coarser mesh of k-points may change the gradient by up to a quarter, or by 0.04 × 10²¹ V/m² where it is small.", "Where the asymmetry is near 1, Vzz's sign and axis say little."]}, "run_times": {"this_property": ["Our DFT code, r²SCAN single point with electric field gradients (11 atoms, 880 k-points): 2.0 min on 4 vCPUs (Intel Xeon).", "Our DFT code, r²SCAN single point with electric field gradients on a coarser k-mesh as a check (11 atoms, 400 k-points): 73 s on 4 vCPUs (Intel Xeon).", "Our DFT code, r²SCAN single point (11 atoms, 400 k-points): 82 s on 4 vCPUs (Intel Xeon).", "Together these used 19 vCPU-minutes."]}}